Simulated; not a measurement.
{"material": "amorphous Al₀.₆Si₀.₄O₁.₇ on GaN", "family": "amorphous insulators on GaN and silicon carbide", "design": {"channel": "GaN", "host": "Al", "guest": "Si", "share": 0.4, "nitrogen": 0}, "what": "one cell of amorphous Al₀.₆Si₀.₄O₁.₇", "formula": "Al26O73Si17", "method": "Quenched from the melt with the learned potential PET-MAD, which also gave the vibrations, and relaxed with its cell in r²SCAN (our DFT code). The gap with vibrations is from one snapshot, so its difference from the gap at rest is noisy. A gap is at Γ. It passes over one filled level for every 20 anions, and up to as many empty ones that are spread over fewer than ten atoms. The optical permittivity is from r²SCAN in VASP.", "check_against_measurements": {"summary": "Barriers for holes were compared with 18 photoemission values from three groups, mostly of simple oxides on GaN. A change of insulator within one group's values was 0.63 eV off, against 1.03 eV for predicting no change, but among the metal oxides alone it was hardly better than predicting no change. Barriers for electrons failed the same check (1.6 eV off, no better than no change), and oxynitrides, the interface's own dipole and the other properties are unchecked.", "properties": {"barrier for holes": {"bar": "missed, with an error in a change of 0.63 eV, where 0.5 was allowed and predicting no change gives 1.03", "least_change_taken_as_resolved": "0.65 eV"}}, "failed": {"barrier for electrons": "an error in a change of 1.63 eV, against a bar of 0.50 and 1.60 for predicting no change"}}, "known_limit": "Against 12 measured cases on GaN and SiC, ten of this method's conduction edges were within about 0.8 eV, as often high as low. MgO's was about 3 eV too low, and that of an oxide of Al and Ti 1.5 eV too high. So a change in the barrier for electrons between insulators was no better than predicting none.", "caveats": ["By our own rule, a cell is partly crystallised if its cations' strongest Bragg peak is over half a perfect crystal's. Glassy ones have 0.15 to 0.4 of it, and some lie between.", "The hybrid's gaps of these glasses can miss those of real films by about 2 eV either way. Silica's is 9.9 eV against a measured 8.9 (Afanas'ev and Stesmans, 2000), and MgO's barriers on GaN are 2.3 eV for holes and 0.1 for electrons, against a measured 1.2 and 2.8 (Supardan and colleagues, 2019)."], "quench_ps": 13.8, "partly_crystallised": false, "density_g_cm3": 2.575, "optical_permittivity_zz": 2.414, "gap_ev": {"r2scan": 4.845, "hse06": 5.95, "dielectric_dependent_pbe0": 8.392, "dielectric_dependent_pbe0_with_vibrations": 8.117}, "cations": {"Al": {"anions_around": 4.308, "median_bond_angstrom": 1.793}, "Si": {"anions_around": 4.0, "median_bond_angstrom": 1.623}}, "largest_force_left_ev_angstrom": 0.033, "structure_from_learned_potential": {"lattice_angstrom": [[11.563, 0.0, 0.0], [0.0, 11.563, 0.0], [0.0, 0.0, 11.563]], "sites_fractional": [["Al", 0.6254, 0.2949, 0.4038], ["O", 0.3918, 0.9923, 0.9697], ["O", 0.834, 0.5646, 0.902], ["O", 0.1908, 0.1742, 0.5629], ["O", 0.4323, 0.663, 0.7722], ["O", 0.3456, 0.7974, 0.3872], ["Al", 0.1132, 0.9834, 0.7766], ["Al", 0.0209, 0.4577, 0.3714], ["O", 0.1075, 0.3573, 0.4388], ["Si", 0.7969, 0.4572, 0.2553], ["O", 0.3252, 0.3269, 0.4904], ["O", 0.8597, 0.3227, 0.9198], ["Si", 0.3102, 0.043, 0.0885], ["Si", 0.2907, 0.705, 0.127], ["O", 0.5118, 0.417, 0.4181], ["O", 0.6292, 0.3045, 0.018], ["O", 0.5826, 0.8856, 0.0774], ["Si", 0.0926, 0.9368, 0.1833], ["O", 0.7083, 0.1689, 0.4107], ["O", 0.1663, 0.9639, 0.6176], ["Al", 0.3925, 0.4472, 0.1468], ["Al", 0.1412, 0.4457, 0.7802], ["O", 0.9127, 0.9327, 0.5274], ["O", 0.1573, 0.9274, 0.3112], ["Al", 0.8617, 0.4385, 0.8291], ["Al", 0.5247, 0.8012, 0.2505], ["O", 0.922, 0.4016, 0.2757], ["O", 0.8156, 0.9517, 0.094], ["O", 0.1385, 0.7642, 0.4651], ["O", 0.1938, 0.5736, 0.8569], ["O", 0.7452, 0.8877, 0.6915], ["O", 0.2333, 0.7413, 0.0078], ["O", 0.3888, 0.043, 0.202], ["O", 0.7652, 0.4368, 0.7012], ["Al", 0.6826, 0.8092, 0.8066], ["Si", 0.4268, 0.7095, 0.6412], ["O", 0.2005, 0.9577, 0.0946], ["O", 0.8054, 0.1224, 0.6276], ["O", 0.968, 0.9888, 0.769], ["Al", 0.9427, 0.7031, 0.2163], ["Al", 0.0185, 0.6819, 0.4278], ["O", 0.7017, 0.3899, 0.3236], ["Si", 0.4034, 0.3344, 0.3795], ["O", 0.9161, 0.7755, 0.3614], ["O", 0.9936, 0.4797, 0.743], ["O", 0.8495, 0.6942, 0.096], ["Si", 0.5379, 0.9553, 0.9665], ["Al", 0.2541, 0.4935, 0.9707], ["O", 0.597, 0.0797, 0.9541], ["O", 0.6368, 0.2604, 0.7899], ["Al", 0.7305, 0.8306, 0.0925], ["Al", 0.5314, 0.5658, 0.4549], ["Al", 0.6522, 0.892, 0.57], ["Si", 0.9886, 0.5884, 0.6462], ["O", 0.6387, 0.281, 0.5706], ["Al", 0.7336, 0.5865, 0.642], ["O", 0.9935, 0.5506, 0.5064], ["O", 0.5147, 0.9248, 0.3586], ["Si", 0.8703, 0.6862, 0.9557], ["Al", 0.421, 0.8797, 0.4836], ["Al", 0.868, 0.9886, 0.6631], ["O", 0.2909, 0.5589, 0.1064], ["Al", 0.1729, 0.8042, 0.6327], ["O", 0.8402, 0.9935, 0.3123], ["O", 0.6568, 0.6669, 0.7477], ["O", 0.7641, 0.7829, 0.9326], ["O", 0.5372, 0.4757, 0.1545], ["O", 0.6066, 0.0345, 0.5597], ["O", 0.4166, 0.7507, 0.1555], ["O", 0.8214, 0.1743, 0.1426], ["O", 0.0968, 0.6714, 0.663], ["O", 0.4273, 0.6044, 0.5528], ["O", 0.5571, 0.8798, 0.8508], ["O", 0.4091, 0.2076, 0.8717], ["O", 0.9981, 0.7172, 0.9174], ["O", 0.3662, 0.0556, 0.6828], ["Si", 0.8522, 0.8967, 0.41], ["O", 0.3653, 0.3911, 0.006], ["Si", 0.6972, 0.1406, 0.5456], ["Si", 0.6433, 0.3551, 0.6936], ["Si", 0.2157, 0.8057, 0.3491], ["O", 0.2706, 0.1726, 0.0629], ["O", 0.0087, 0.0481, 0.177], ["O", 0.0321, 0.5994, 0.3004], ["Si", 0.2675, 0.0591, 0.5841], ["O", 0.5467, 0.6729, 0.3484], ["O", 0.7285, 0.8298, 0.4497], ["O", 0.6779, 0.5925, 0.5017], ["O", 0.3403, 0.3753, 0.2649], ["O", 0.8003, 0.5939, 0.2906], ["O", 0.6816, 0.7827, 0.2311], ["O", 0.1799, 0.3664, 0.9062], ["O", 0.2098, 0.7176, 0.2407], ["O", 0.5519, 0.4593, 0.7019], ["Al", 0.2893, 0.2653, 0.9508], ["Al", 0.7915, 0.2821, 0.045], ["O", 0.1998, 0.0857, 0.8446], ["O", 0.3234, 0.7999, 0.6124], ["Si", 0.1947, 0.3131, 0.5375], ["O", 0.5928, 0.52, 0.9401], ["Al", 0.561, 0.2149, 0.908], ["O", 0.7593, 0.4364, 0.1128], ["Al", 0.1445, 0.7247, 0.8888], ["Al", 0.3469, 0.0712, 0.8298], ["Si", 0.8668, 0.0462, 0.1796], ["Al", 0.5492, 0.572, 0.8055], ["O", 0.8675, 0.6514, 0.6536], ["O", 0.1873, 0.3852, 0.6556], ["O", 0.0241, 0.8189, 0.1622], ["O", 0.524, 0.8101, 0.5845], ["Al", 0.4419, 0.06, 0.34], ["O", 0.1667, 0.8376, 0.7896], ["O", 0.3479, 0.0217, 0.4688], ["Si", 0.6239, 0.4448, 0.0522], ["Al", 0.7006, 0.6927, 0.3592], ["O", 0.4817, 0.2134, 0.3627]]}, "structure_after_r2scan": {"lattice_angstrom": [[12.056, 0.014, -0.168], [0.014, 11.243, 0.031], [-0.168, 0.031, 11.168]], "sites_fractional": [["Al", 0.5911, 0.2954, 0.3912], ["O", 0.3889, 0.9923, 0.9672], ["O", 0.838, 0.5565, 0.906], ["O", 0.2189, 0.1941, 0.5714], ["O", 0.4182, 0.6142, 0.798], ["O", 0.3476, 0.8158, 0.4419], ["Al", 0.1042, 0.009, 0.7544], ["Al", 0.0163, 0.4519, 0.3684], ["O", 0.1069, 0.3451, 0.4199], ["Si", 0.7897, 0.435, 0.2725], ["O", 0.3172, 0.3645, 0.4715], ["O", 0.8614, 0.3076, 0.9248], ["Si", 0.3153, 0.0657, 0.0832], ["Si", 0.3006, 0.731, 0.1143], ["O", 0.506, 0.4323, 0.4055], ["O", 0.634, 0.2825, 0.0159], ["O", 0.5896, 0.9078, 0.1002], ["Si", 0.1101, 0.9561, 0.1961], ["O", 0.6117, 0.1315, 0.3901], ["O", 0.1753, 0.9741, 0.5983], ["Al", 0.405, 0.4743, 0.1202], ["Al", 0.1402, 0.4706, 0.768], ["O", 0.9146, 0.9013, 0.5532], ["O", 0.1909, 0.941, 0.3158], ["Al", 0.8654, 0.4275, 0.8325], ["Al", 0.5336, 0.8154, 0.2391], ["O", 0.916, 0.394, 0.2769], ["O", 0.8371, 0.9381, 0.113], ["O", 0.1482, 0.7684, 0.4605], ["O", 0.1837, 0.6075, 0.8382], ["O", 0.7373, 0.8776, 0.719], ["O", 0.2212, 0.7795, 0.008], ["O", 0.401, 0.0553, 0.1916], ["O", 0.7669, 0.4173, 0.6971], ["Al", 0.6761, 0.7887, 0.8334], ["Si", 0.407, 0.6947, 0.6604], ["O", 0.1964, 0.0027, 0.0963], ["O", 0.7723, 0.0843, 0.5842], ["O", 0.9649, 0.039, 0.7521], ["Al", 0.9782, 0.7115, 0.2238], ["Al", 0.0309, 0.6763, 0.4517], ["O", 0.7124, 0.3434, 0.3392], ["Si", 0.3888, 0.3682, 0.3562], ["O", 0.9232, 0.7658, 0.3698], ["O", 0.99, 0.4789, 0.7476], ["O", 0.8852, 0.6621, 0.1177], ["Si", 0.5253, 0.9413, 0.9743], ["Al", 0.3107, 0.5438, 0.9028], ["O", 0.5913, 0.0535, 0.9265], ["O", 0.654, 0.2302, 0.7813], ["Al", 0.7289, 0.8423, 0.105], ["Al", 0.5149, 0.5796, 0.4586], ["Al", 0.6471, 0.8569, 0.5934], ["Si", 0.9619, 0.5802, 0.6402], ["O", 0.6255, 0.2602, 0.5585], ["Al", 0.7185, 0.5702, 0.6498], ["O", 0.9683, 0.5299, 0.5028], ["O", 0.5142, 0.9276, 0.3502], ["Si", 0.8764, 0.674, 0.9745], ["Al", 0.4492, 0.912, 0.4936], ["Al", 0.8572, 0.9835, 0.6691], ["O", 0.3265, 0.5955, 0.0591], ["Al", 0.1633, 0.8095, 0.6266], ["O", 0.8396, 0.9893, 0.3376], ["O", 0.644, 0.653, 0.7573], ["O", 0.7623, 0.7676, 0.9627], ["O", 0.5435, 0.4566, 0.1613], ["O", 0.5771, 0.9959, 0.5675], ["O", 0.4202, 0.7884, 0.1378], ["O", 0.8231, 0.1645, 0.1583], ["O", 0.0547, 0.683, 0.6221], ["O", 0.4169, 0.5917, 0.5651], ["O", 0.5461, 0.8342, 0.8818], ["O", 0.4233, 0.2083, 0.8516], ["O", 0.9871, 0.7253, 0.9202], ["O", 0.3724, 0.0324, 0.6783], ["Si", 0.8528, 0.8776, 0.4284], ["O", 0.4057, 0.4221, 0.9695], ["Si", 0.6533, 0.1102, 0.5284], ["Si", 0.6516, 0.333, 0.6871], ["Si", 0.2384, 0.8124, 0.3611], ["O", 0.2972, 0.2012, 0.0429], ["O", 0.0121, 0.0533, 0.2111], ["O", 0.0491, 0.5986, 0.3123], ["Si", 0.28, 0.0661, 0.5733], ["O", 0.5368, 0.6833, 0.345], ["O", 0.7284, 0.8163, 0.4645], ["O", 0.6546, 0.595, 0.5118], ["O", 0.332, 0.4276, 0.2411], ["O", 0.7727, 0.5681, 0.3138], ["O", 0.6845, 0.7733, 0.2337], ["O", 0.2284, 0.3982, 0.8694], ["O", 0.2472, 0.7219, 0.2476], ["O", 0.5632, 0.4386, 0.7032], ["Al", 0.3245, 0.2959, 0.9277], ["Al", 0.7942, 0.2699, 0.0516], ["O", 0.2055, 0.0937, 0.8265], ["O", 0.295, 0.7623, 0.672], ["Si", 0.1985, 0.3308, 0.5249], ["O", 0.6161, 0.5108, 0.9488], ["Al", 0.568, 0.1984, 0.896], ["O", 0.7555, 0.4154, 0.1236], ["Al", 0.1259, 0.7475, 0.8923], ["Al", 0.3455, 0.0717, 0.8235], ["Si", 0.877, 0.0403, 0.2036], ["Al", 0.5508, 0.5458, 0.8163], ["O", 0.845, 0.6385, 0.6586], ["O", 0.1752, 0.4212, 0.6311], ["O", 0.0534, 0.8293, 0.1726], ["O", 0.5068, 0.7967, 0.612], ["Al", 0.4634, 0.0798, 0.33], ["O", 0.1228, 0.8531, 0.776], ["O", 0.3675, 0.0506, 0.4606], ["Si", 0.6283, 0.4239, 0.0604], ["Al", 0.6886, 0.6803, 0.3648], ["O", 0.4535, 0.2435, 0.3298]]}, "run_times": ["r²SCAN and HSE06 on the channel's crystal in our DFT code (4 atoms): 11 s on 16 vCPUs (Intel Xeon).", "melt, quench and vibrations of the glass with PET-MAD, 6 runs (116 atoms): 2,317 to 2,415 s each on 4 vCPUs (AMD EPYC).", "r²SCAN relaxation of the glass in our DFT code, 6 runs (116 atoms): 118 to 211 s each on 16 vCPUs (AMD EPYC, Intel Xeon).", "levels of the glass in our DFT code, once with HSE06 and twice with dielectric-dependent PBE0, 6 runs (116 atoms): 167 to 314 s each on 16 vCPUs (AMD EPYC, Intel Xeon).", "melt and quench of the insulator on the channel with PET-MAD, 10 runs (304 atoms): 1,662 to 3,035 s each on 16 vCPUs (AMD EPYC).", "r²SCAN relaxation of the stack in our DFT code, 10 runs (394 atoms): 287 to 1,329 s each on 16 vCPUs (AMD EPYC, Intel Xeon)."]}